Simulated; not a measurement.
{"film": "amorphous In–Ga–Zn oxide (In:Ga:Zn = 1:1:4)", "defect": "one or two trapped holes", "series": "Trapped holes in amorphous In–Ga–Zn oxide (In:Ga:Zn = 1:1:4), from site to site", "method": "Plane-wave PAW DFT in our DFT code, at the one k-point (¼, ¼, ¼) and at the film's own fixed lattice. r²SCAN found the structures, with the middle of a smooth cutoff at 330 eV in the searches and then at 540 eV. HSE06, DD-PBE0 and HISS are single points at those structures, at 510 eV. DD-PBE0 has 1/ε∞ = 0.272 of exact exchange, by the film's calculated ε∞, and HISS is a double range-separated hybrid. An even number of electrons was relaxed without spin, and then tested for a lower magnetic state in r²SCAN, but not in the hybrids. \"HSE06, relaxed\" is no single point, but has each structure converged again in HSE06. At each charge DFT relaxed starting structures about the site. Where a first round of those gave a form of the wanted sort, with an even number of electrons, a learned potential proposed more. The lowest form of that sort was taken, which needn't be the lowest in the cell. Where hops were searched, it then settled, step by step, into any lower minimum that it reaches with its charge kept, either over less than 0.2 eV or, if that minimum is no hop away, by a way no higher than its lowest hop. The film wasn't annealed about it. No atom comes or goes, and charge 0 is the perfect film. At +2 two O are bonded, as a peroxide. The first starts lay within about 3.5 Å of the chosen O, and were followed wherever they relaxed to. At +1 one hole is trapped, within 4.2 Å of the chosen O, and may lie on other atoms. A single hole counts as trapped if two atoms have at least 0.45 of its spin in r²SCAN, by Hirshfeld's moments. r²SCAN tends to spread a hole, and to distort the film too little about it. It may find none where a hybrid would, and the hybrids' single points may bind one too weakly. That, or a missed form, would make the correlation energy U too low. So a hole was also relaxed in HSE06 directly, with the metals pushed back from one O near the defect, and the spin set there. It began from r²SCAN's lowest minimum, or from the form with no hole, and r²SCAN's starts may include its result. In \"HSE06, relaxed\", levels and comparisons between sites take the lower of the two forms, unless that hole went over 4.2 Å away. Where it's over 0.1 eV the lower, those comparisons leave out the other methods' values that involve this charge, as a film's means always do. They leave out those values in every method where HSE06's hole didn't stay at the defect, and r²SCAN's lies over 0.2 eV above one that spread or went elsewhere. A formation energy has the Fermi level at the same method's conduction edge and has Kumagai and Oba's correction for a charge's images. A level (q/q′) is the Fermi level at which those charges' lowest forms tie. Unless they say otherwise, levels are counted from the same method's conduction edge in the perfect cell, with its atoms at rest, so a positive one is in the band. The valence edge is that cell's highest filled level, and a level under it means that the holes would rather be in the band. Two charges' forms may lie at different places, and what is calculated from both then includes the energy of that move. The edges are from a 2×2×2 mesh through Γ. Electrons that spread over more than a quarter of the atoms are the band's, and give no value. Atoms' charges and spins, lengths and harmonic wavenumbers are r²SCAN's, the last with all but the defect's own atoms held. A free energy adds the ideal gases, those atoms' modes and an O₂'s spin states, less the chosen O's three modes for each O of the film that those atoms include or replace, and no other change in the film's vibrations or edges. To see whether the glass itself had relaxed, each of r²SCAN's forms was undone and relaxed, which can miss a gain. A form one hop away wasn't, and may include one. It's the end of a hop that was recorded, and others may end lower. In, Ga and Zn count as bonded to O, F or N within 2.65, 2.35 and 2.5 Å, and to Cl within 0.35 more. Two anions are bonded within 2.1 Å, or 2.3 with Cl. A metal's count of O leaves out an added O₂. Its bond to O is broken or made if it passes that length by 0.15 Å on both sides. Coordinates are in Å from the middle of the defect's anions, or from the O that has most of a lone hole, as are a form's distances to the chosen site and to other forms. The film's change leaves out any atom that is added or taken out, with its bonds.", "film's_making": "The film is modelled by 6 cubic, periodic and stoichiometric cells of 156 atoms, with no surface and no hydrogen of their own. A learned potential cooled each from a melt, at 10 K/ps from 1,900 to 700 K, at no pressure. 2 more of this film's cells were dropped for beginning to crystallise. r²SCAN relaxed the cells to zero pressure, though a cube keeps a shear stress of about 1 GPa, and aged them: it put a vacancy (neutral, and +2) or a proton at each O, or a hydride beside each metal atom, relaxed, undid that and relaxed again, and kept any form that was over 0.04 eV lower with no O–O or metal–metal bond. A wider search can still find lower ones. A sputtered or ALD film isn't made so, and its structure may differ.", "known_errors": "At 30 sites of ten such defects in three compositions, r²SCAN's search was repeated with up to twice the starts and other random shakes. Of their 55 forms, 51 kept their energy within 0.05 eV. The other four differed by 0.3 to 0.5 eV (20 to 35% of r²SCAN's mean gap), two each way, so a search can miss a lower form. In cells four times as large, relaxed again in r²SCAN at the lower cutoff and with no new search, 55 formation energies moved by 0.13 eV, and 39 levels by 0.12 (root mean squares; both about 9% of that gap). Those of charged added O, of two holes and of two trapped electrons moved by up to 0.5. One lone hole spread further there. At the same structures, 16 r²SCAN levels differed in VASP by 0.04 eV, and 47 formation energies by 0.08 (root mean squares; 3 and 6% of that gap). From each method's conduction edge, 27 two-electron levels of added O, and of N, F or Cl in an O's place, lay on average 0.60 eV higher in r²SCAN than in the RPA with G₀W₀'s edge, and 0.42 higher in HSE06 (20 and 14% of G₀W₀'s gap). DD-PBE0's and HISS's differed from the RPA's by 2 and 4% of it (root mean squares).", "lab_check": "No energy or level of this defect in an amorphous film was compared with a measurement, so those and their trends with composition are unchecked. We found no sound measured energy of a peroxide of In, Ga or Zn. In crystals, the enthalpies of making Li₂O₂, SrO₂ and BaO₂ from their metals' oxides and O₂ were compared with measured ones, at 298 K and with r²SCAN's harmonic modes. HSE06's were too high by 0.29 eV for each added O (a root mean square; 49% of their size), which misses our bar of 0.2 eV, DD-PBE0's by 49%, HISS's by 41% and r²SCAN's by 27%. HSE06's changes between metals were off by 17% of the measured changes, within our bar of 50%. In crystalline β-Ga₂O₃ a spin resonance is put down to a hole that traps itself on one O, though that is disputed. r²SCAN's search found none there, which is a miss. HSE06's direct relaxation was added after that, and so doesn't count, but traps one, with its level 0.14 eV (3% of the gap) over the valence edge. HSE06's gap of amorphous InGaZnO₄ is 21% under measured ones, and DD-PBE0's and HISS's are 8 to 9% over.", "cell": {"atoms": "In12 Ga12 Zn48 O84", "side_Å": 12.43, "film's_density_g/cm³": 5.7}, "site": "cell 2, site 121, an O that was chosen for having the largest share of its cell's highest filled level in r²SCAN", "that_O_in_the_perfect_film": {"its_metals_(and_how_many_O_each_has)": "Zn at 1.87 Å (4 O), Zn at 1.94 Å (4 O), Zn at 1.96 Å (4 O)", "Bader_charge_e": -1.25, "electron's_potential_energy_over_the_mean_at_O_eV": 0.76}, "cell's_gap_eV": {"r²SCAN": 1.26, "HSE06": 2.4, "DD-PBE0": 3.3, "HISS": 3.3, "HSE06, relaxed": 2.43}, "calculated_static_permittivity_in_the_correction": 12.2, "charges": [{"charge": "+2", "starting_structures": "47, of which 1 shared their charge with a band, or had no bond to hold it", "it_is": "a peroxide ion", "bonds": ["O–O at 1.488 Å"], "its_anions": [{"atom": "O", "its_metals_(and_how_many_O_each_has)": "Zn at 1.97 Å (4 O), Zn at 2.01 Å (4 O)", "Bader_charge_e": -0.68}, {"atom": "O", "its_metals_(and_how_many_O_each_has)": "Zn at 1.95 Å (4 O), Zn at 1.95 Å (4 O)", "Bader_charge_e": -0.72}], "from_the_chosen_site_Å": 1.31, "film's_change": {"furthest_move": "O by 1.17 Å", "move_over_0.5_Å": "9 O and 1 Zn", "bonds_broken": "3 In–O, 1 Ga–O and 4 Zn–O", "bonds_made": "2 In–O, 1 Ga–O and 3 Zn–O"}, "its_own_atoms'_wavenumbers_cm⁻¹": [852, 505, 448, 319, 251, 187], "formation_energy_eV": {"r²SCAN": 2.42, "HSE06": 2.7, "DD-PBE0": 3.46, "HISS": 3.39, "HSE06, relaxed": 2.73}, "of_which_the_images'_correction_in_r²SCAN_eV": 0.44}, {"charge": "+1", "starting_structures": "12, of which 10 spread the hole over many atoms", "atoms_with_at_least_0.1_of_the_hole's_spin": [{"atom": "O", "its_metals_(and_how_many_O_each_has)": "Zn at 1.94 Å (4 O), Zn at 1.96 Å (5 O), Zn at 2.00 Å (4 O)", "Bader_charge_e": -1.01, "spin": 0.47}, {"atom": "O", "its_metals_(and_how_many_O_each_has)": "Zn at 1.94 Å (4 O), Zn at 2.02 Å (4 O), Zn at 2.10 Å (4 O), In at 2.19 Å (6 O)", "Bader_charge_e": -1.19, "spin": 0.17, "from_the_first_Å": 2.71}], "from_the_chosen_site_Å": 0.19, "film's_change": {"furthest_move": "O by 0.48 Å", "bonds_broken": "1 Zn–O", "bonds_made": "1 Zn–O"}, "atoms_within_3.5_Å_xyz": "O 0.00 0.00 0.00; Zn 1.80 0.66 -0.30; Zn -0.78 0.64 1.68; Zn -1.76 0.50 -0.81; O 0.92 2.23 -1.23; O -2.04 2.04 0.38; O -1.16 0.57 -2.68; O -2.05 -1.01 1.94; O 2.48 1.18 1.47; O 1.71 -2.72 -0.36; Zn 0.68 1.30 -2.92; In -0.33 3.35 0.18; O -0.20 2.55 2.21; Zn -0.09 -3.31 -0.92; O 0.17 0.13 3.46", "formation_energy_eV": {"r²SCAN": 1.44, "HSE06": 2.02, "DD-PBE0": 2.43, "HISS": 2.49, "HSE06, relaxed": 1.91}, "of_which_the_images'_correction_in_r²SCAN_eV": 0.11, "the_hole_as_it_relaxed_in_HSE06_directly,_with_that_method's_lengths_and_spins": {"atoms_with_at_least_0.1_of_the_hole's_spin": [{"atom": "O", "its_metals_(and_how_many_O_each_has)": "Zn at 2.02 Å (5 O), Zn at 2.02 Å (4 O), Zn at 2.10 Å (4 O)", "spin": 0.79}, {"atom": "O", "its_metals_(and_how_many_O_each_has)": "Zn at 1.95 Å (4 O), Zn at 2.01 Å (4 O), Zn at 2.11 Å (4 O), In at 2.16 Å (6 O)", "spin": 0.12, "from_the_first_Å": 2.59}], "from_the_chosen_site_Å": 0.23, "from_the_other_charges'_forms_Å": {"+2": 1.5}, "film's_change": {"furthest_move": "O by 0.54 Å", "move_over_0.5_Å": "1 O", "bonds_broken": "1 Zn–O", "bonds_made": "1 Zn–O"}, "formation_energy_eV": {"HSE06, relaxed": 1.91}}}], "between_the_charges'_forms_in_r²SCAN_Å": {"+2 and +1": 1.4}, "notes": ["In r²SCAN the level (+1/0) is under the valence edge, so that charge's holes would rather be in the band."], "note_on_the_runs": "A run of rough relaxations has up to four, with the time of all and the steps of the longest.", "run_times": ["rough r²SCAN relaxations of a search, in our DFT code, 33 runs (156 atoms): 91 to 2,671 s each on 4 vCPUs (AMD EPYC, Intel Xeon).", "relaxations with a learned potential, and not DFT (156 atoms): 7 s on one shared H100.", "r²SCAN relaxation and single point, in our DFT code, 6 runs (156 atoms): 219 to 490 s each on 8 vCPUs (AMD EPYC, AMD EPYC 9755, Intel Xeon).", "single points in HSE06, DD-PBE0, HISS, with the search for lower states, in our DFT code, 3 runs (156 atoms): 38 to 104 s each on one H100.", "HSE06 relaxation and single point, in our DFT code, 4 runs (156 atoms): 23 to 65 s each on one H100.", "r²SCAN force constants by finite differences, in our DFT code, 2 runs (156 atoms): 438 to 465 s each on 8 vCPUs (Intel Xeon).", "rough r²SCAN relaxations of a search, in our DFT code (156 atoms): 28 s on 8 vCPUs (AMD EPYC).", "single points in HSE06, DD-PBE0, HISS, with the search for lower states, in our DFT code (156 atoms): 35 s on one H200.", "HSE06 relaxation and single point, in our DFT code (156 atoms): 18 s on one H200.", "single points in r²SCAN, HSE06, DD-PBE0, HISS, with the search for lower states, in our DFT code (156 atoms): 108 s on one H200.", "single points in HSE06, with the search for lower states, in our DFT code (156 atoms): 43 s on one H200."]}